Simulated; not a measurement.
{"formula": "RbBe2F5", "space_group": "C2", "property": "Seebeck coefficient against doping and temperature", "of": {"carriers": "holes"}, "method": {"name": "Boltzmann equation at a constant relaxation time, on HSE06's bands with spin–orbit coupling, as our own script fitted them to its levels and r²SCAN's", "program": "The DFT code and BoltzTraP2 26.3.1", "known_error": "In our only tests with gaps over 1 eV in r²SCAN, on three oxides and TiCoSb, whose gaps reach 2.2 eV, it fell short of all 14 measured coefficients, typically by a third."}, "notes": ["BoltzTraP2 interpolated the bands from 270 k-points that symmetry leaves distinct, and misses further points near the edges by about 1 meV.", "Each mass is that of one parabolic band with as many holes and the same conductivity or Seebeck coefficient.", "The values without an axis are for grains of all orientations side by side. In so low a symmetry the axes are the conductivity's principal ones, which are found anew at each doping and temperature.", "While one sign of carrier conducts, the coefficient depends on how the relaxation time changes with energy, and not on its length. The second set of values has scattering in proportion to the density of states, which in doped crystals missed measurements by more, nearly always falling short, and sometimes had the wrong sign.", "Doping only moves the Fermi level in the static crystal's bands, which is crude at 10²¹ per cm³. Phonon drag and polarons are left out, and whether the crystal can be so doped or so heated isn't calculated.", "The remaining notes are on the crystal's structure and ground state.", "The gap of a halide in r²SCAN is typically 25 to 35% too narrow, by our tests."], "caution": "Some of these results are doubtful; see the notes after them.", "structure": {"cell": {"a": 8.184, "b": 4.474, "c": 6.157, "beta": 94.76}, "sites": [["Rb", "2a", 0, 0, 0], ["Be", "4c", 0.1657, 0.5839, 0.5885], ["F", "2b", 0, 0.7378, 0.5], ["F", "4c", 0.1622, 0.4804, 0.8179], ["F", "4c", 0.1967, 0.3265, 0.4248]], "relaxed_in": "r²SCAN", "starting_structure": "a calculated one from the Materials Project"}, "values": {"net_doping_per_cm3": [1e+18, 1e+19, 1e+20, 1e+21], "seebeck_coefficient_microvolt_per_K": {"300 K": [803, 604, 408, 219], "600 K": [880, 681, 483, 286], "900 K": [915, 717, 518, 320]}, "seebeck_coefficient_with_scattering_by_density_of_states_microvolt_per_K": {"300 K": [697, 498, 302, 124], "600 K": [817, 619, 421, 228], "900 K": [880, 682, 484, 288]}, "seebeck_coefficient_by_axis_microvolt_per_K": {"best conducting": {"300 K": [801, 602, 405, 216], "600 K": [870, 671, 473, 275], "900 K": [903, 705, 506, 308]}, "second": {"300 K": [802, 604, 407, 219], "600 K": [874, 676, 478, 280], "900 K": [908, 709, 511, 312]}, "third": {"300 K": [817, 619, 423, 241], "600 K": [935, 737, 539, 343], "900 K": [965, 767, 568, 370]}}, "conductivity_over_relaxation_time_1e18_per_ohm_m_s": {"300 K": [0.0033, 0.033, 0.33, 3.0], "600 K": [0.0019, 0.019, 0.18, 1.8], "900 K": [0.0013, 0.013, 0.13, 1.3]}, "conductivity_over_relaxation_time_by_axis_1e18_per_ohm_m_s": {"best conducting": {"300 K": [0.0054, 0.054, 0.53, 4.9], "600 K": [0.0029, 0.029, 0.28, 2.7], "900 K": [0.0019, 0.019, 0.19, 1.8]}, "second": {"300 K": [0.0036, 0.036, 0.36, 3.3], "600 K": [0.002, 0.02, 0.2, 1.9], "900 K": [0.0014, 0.014, 0.13, 1.3]}, "third": {"300 K": [0.00093, 0.0093, 0.092, 0.84], "600 K": [0.00071, 0.0071, 0.071, 0.7], "900 K": [0.00065, 0.0065, 0.065, 0.64]}}, "fermi_level_below_the_valence_band_top_eV": {"300 K": [-0.17, -0.11, -0.05, 0.01], "600 K": [-0.42, -0.31, -0.19, -0.06], "900 K": [-0.69, -0.51, -0.33, -0.15]}, "conductivity_mass_in_electron_masses": {"300 K": [8.5, 8.5, 8.6, 9.4], "600 K": [15, 15, 15, 16], "900 K": [22, 22, 22, 22]}, "seebeck_mass_in_electron_masses": {"300 K": [11, 11, 11, 11], "600 K": [9.9, 9.9, 9.9, 9.8], "900 K": [8.7, 8.7, 8.7, 8.6]}, "highest_power_factor_over_relaxation_time_1e10_W_per_m_K2_s": {"300 K": 14, "600 K": 14, "900 K": 13}, "doping_at_that_power_factor_per_cm3": {"300 K": 1e+21, "600 K": 1e+21, "900 K": 1e+21}, "seebeck_coefficient_at_that_power_factor_microvolt_per_K": {"300 K": 219, "600 K": 286, "900 K": 320}, "gap_of_these_bands_eV": 9.58}, "ground_state": {"method": "r²SCAN", "program": "dft", "energy_above_hull_meV_per_atom": 0, "magnetic_order": "none"}, "notes_on_the_results": {"notes": ["The holes are so heavy that they may hop rather than move in bands, which the calculation assumes.", "The bands are r²SCAN's, corrected by a fit to HSE06's own levels at 79 k-points. Near the edges the fit misses a point that is left out of it by about 1 meV, on average.", "The bands have a gap of 9.58 eV, against a gap of 8.21 eV in r²SCAN with spin–orbit coupling.", "Within 0.3 eV of their top, the valence bands have maxima at a point near k = (0.23, 0, 0.12) (2 valleys, in one spin–orbit branch), at a point near k = (0.99, 0.32, 0) (2 valleys, 0.04 eV lower), at Γ (one valley, 0.11 eV lower), at a point near k = (0.46, 0.35, −0.25) (2 valleys, 0.11 eV lower) and further off at other points. Here k is in the reciprocal axes of the conventional cell. Valleys with a barrier of under 15 meV between them count as one. Where the coupling parts the spins, a valley that is named for a point may lie beside it.", "The highest power factor is sought among the dopings of 10¹⁷ to 10²¹ per cm³ that give the coefficient the carriers' own sign, and leave the Fermi level within 0.5 eV of the gap. At 300, 600 and 900 K it is still rising at one of those limits.", "The remaining notes are on the crystal's structure and ground state.", "The crystal's relaxation began in space group P1 with 8 atoms in the primitive cell, and ended within 0.03 Å of the higher symmetry of space group C2."]}, "run_times": {"this_property": ["r²SCAN+SOC single point with band energies, 4 runs (8 atoms, 90 k-points): from 6 s (bands at 31 k-points) to 13 s (bands at 170 k-points) on 16 vCPUs, summing to 38 s.", "Gaussian-process model of a hybrid's correction to the bands, 3 runs: 3 to 5 s each on 4 vCPUs (Intel Xeon), summing to 11 s.", "HSE06+SOC single point with band energies, 2 runs (8 atoms, 60 k-points, light settings): 36 s (bands at 28 k-points) and 78 s (bands at 20 k-points) on 16 vCPUs.", "BoltzTraP2, band interpolation and Boltzmann transport (8 atoms, 16 bands, 270 irreducible k-points): 13 s on 4 vCPUs (Intel Xeon).", "BoltzTraP2, band interpolation and search for valleys (8 atoms, 16 bands, 270 irreducible k-points): 7 s on 4 vCPUs (Intel Xeon).", "Together these used 43 vCPU-minutes."]}}